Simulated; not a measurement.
{"formula": "BaSr3Nb4O12", "space_group": "P4/mmm", "property": "relaxed structure and formation energy", "method": {"name": "r²SCAN", "program": "dft", "known_error": "On oxides and halides in our tests, it missed measured formation enthalpies by 0.07 eV per atom and volumes by 1% on average. Its competing phases and elements may have used any of our builds. Put on one zero, their energies agreed within 0.13 meV per atom in nine of ten, but about one magnetic run in fifty ended in another state."}, "notes": ["A learned potential took the relaxation's first steps, and DFT finished it. No distortion of lower symmetry was looked for, except any that an order of spins or orbitals brings, so the crystal may be unstable against one.", "The hull is built from a list of measured and predicted phases of these elements, in the same method. Most of those were relaxed by a learned potential and then loosely by DFT, which in a few left the potential's cell as it was.", "In our tests the cohesive energies of 22 transition metals missed by 0.4 eV per atom on average, and a compound carries its elements' errors in proportion.", "The states at the Fermi level are averaged over about 0.1 eV.", "A label such as Sr1 counts that element's sites, in the structure's order.", "The formation energy is relative to bcc Ba, fcc Sr (ferromagnetic in r²SCAN, unlike the real metal; the moments lower that metal by about 8 meV per Sr atom), bcc Nb and O₂ molecules."], "values": {"formation_energy_eV_per_atom": -3.097, "energy_above_hull_meV_per_atom": 3, "cohesive_energy_eV_per_atom": 6.46, "band_gap_eV": 0.0, "states_at_fermi_level_per_eV_per_atom": 0.25, "unenhanced_sommerfeld_coefficient_mJ_per_K2_per_mol_of_atoms": 0.58, "density_g_per_cm3": 6.01, "volume_Å3_per_atom": 13.32, "magnetic_order": "none", "dimensions_of_bonding": 3, "is_polar": false, "nearest_neighbours_Å": {"Nb–O": 2.01, "Sr–O": 2.83, "Ba–O": 2.87}, "neighbours": {"Ba": "12 O (4 at 2.87 and 8 at 2.90 Å) [BaO₁₂ cuboctahedron]", "Sr1 and Sr2": "12 O at 2.86 to 2.88 Å [SrO₁₂ cuboctahedron]", "Sr3": "12 O (8 at 2.83 and 4 at 2.87 Å) [SrO₁₂ cuboctahedron]", "Nb": "6 O (1 at 2.01, 4 at 2.03 and 1 at 2.04 Å) [NbO₆ octahedron]", "O1": "2 Nb at 2.01 Å (180° apart) and 4 Sr at 2.87 Å", "O2": "2 Nb at 2.04 Å (180° apart), 2 Ba at 2.87 Å and 2 Sr at 2.87 Å", "O3": "2 Nb at 2.03 Å (179° apart), 3 Sr (1 at 2.83, 1 at 2.86 and 1 at 2.88 Å) and 1 Ba at 2.90 Å"}, "shortest_distances_of_other_pairs_Å": {"Sr–Nb": 3.5, "Ba–Nb": 3.52}, "lowest_mixture_of_other_formulas": [{"formula": "SrNbO3", "space_group": "Pnma", "share_of_atoms": 0.75, "formation_energy_eV_per_atom": -3.095, "structure_is_from": "the Materials Project"}, {"formula": "BaNbO3", "space_group": "Pm-3m", "share_of_atoms": 0.25, "formation_energy_eV_per_atom": -3.116, "structure_is_from": "the Materials Project"}], "energy_above_that_mixture_meV_per_atom": 3}, "structure": {"cell": {"a": 5.73, "c": 8.111}, "sites": [["Ba", "1a", 0, 0, 0], ["Sr", "1b", 0, 0, 0.5], ["Sr", "1c", 0.5, 0.5, 0], ["Sr", "1d", 0.5, 0.5, 0.5], ["Nb", "4i", 0, 0.5, 0.2518], ["O", "2e", 0, 0.5, 0.5], ["O", "2f", 0, 0.5, 0], ["O", "8r", 0.2519, 0.2519, 0.2536]], "relaxed_in": "r²SCAN", "before_relaxation": {"source": "a guess, made by putting other elements into another crystal's structure, and relaxing or resizing it with learned potentials", "space_group": "Amm2", "cell": {"a": 8.106, "b": 8.109, "c": 8.11}, "sites": [["Ba", "2a", 0, 0, 0], ["Sr", "2a", 0, 0, 0.4991], ["Sr", "2b", 0.5, 0, 0.0003], ["Sr", "2b", 0.5, 0, 0.5008], ["Nb", "8f", 0.2516, 0.2499, 0.7508], ["O", "4c", 0.2476, 0, 0.7475], ["O", "4c", 0.2594, 0, 0.2534], ["O", "4d", 0, 0.2442, 0.2521], ["O", "4e", 0.5, 0.2435, 0.751], ["O", "8f", 0.2535, 0.249, 0.5008]]}}, "notes_on_the_results": {"notes": ["The crystal's relaxation began in space group Amm2 with 20 atoms in the primitive cell, and ended within 0.03 Å of the higher symmetry of space group P4/mmm.", "Through its 12 O, Ba shares faces with 6 Sr and 8 Nb, and corners with 4 Ba and 8 Sr. Through its 12 O, Sr1 shares faces with 2 Ba, 4 Sr and 8 Nb, and corners with 12 Sr. Through its 12 O, Sr2 shares faces with 4 Ba, 2 Sr and 8 Nb, and corners with 12 Sr. Through its 12 O, Sr3 shares faces with 6 Sr and 8 Nb, and corners with 8 Ba and 4 Sr. Through its 6 O, Nb shares faces with 2 Ba and 6 Sr, and corners with 6 Nb (Nb–O–Nb 179 to 180°).", "Another structure of this formula, one built by analogy with a form of BaSr₃Zr₄O₁₂, in space group Amm2, is level with the crystal, and has nearly the same volume.", "No lower state came from starting with parallel or opposed spins."]}, "run_times": {"relaxation_and_ground_state": ["The learned potential PET-MAD, first guess at the structure, which DFT may not use (20 atoms): 13 s on 4 vCPUs (AMD EPYC).", "r²SCAN single point, 6 runs (20 atoms): from 17 s (64 k-points, light settings) to 40 s (72 k-points, spin-polarised, light settings) on 4 vCPUs (AMD EPYC), summing to 2.7 min.", "r²SCAN single point, 5 runs (spin-polarised, light settings): from 13 s (20 atoms, 72 k-points) to 21 s (40 atoms, 32 k-points) on 16 vCPUs (AMD EPYC), summing to 82 s.", "r²SCAN relaxation, 2 runs (20 atoms): 29 s (360 k-points, 5 steps) and 51 s (150 k-points, 13 steps) on 16 vCPUs (AMD EPYC).", "r²SCAN single point with band energies (20 atoms, 192 k-points, bands at 144 k-points): 29 s on 16 vCPUs (AMD EPYC).", "Together these used 63 vCPU-minutes."]}}